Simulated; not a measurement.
{"formula": "HfZrGe2O8", "space_group": "I-4m2", "property": "Seebeck coefficient against doping and temperature", "of": {"carriers": "holes"}, "method": {"name": "Boltzmann equation at a constant relaxation time, on HSE06's bands with spin–orbit coupling, as our own script fitted them to its levels and r²SCAN's", "program": "The DFT code and BoltzTraP2 26.3.1", "known_error": "In our only tests with gaps over 1 eV in r²SCAN, on three oxides and TiCoSb, whose gaps reach 2.2 eV, it fell short of all 14 measured coefficients, typically by a third."}, "notes": ["BoltzTraP2 interpolated the bands from 146 k-points that symmetry leaves distinct, and misses further points near the edges by about 2 meV.", "Each mass is that of one parabolic band with as many holes and the same conductivity or Seebeck coefficient.", "The values without an axis are for grains of all orientations side by side.", "While one sign of carrier conducts, the coefficient depends on how the relaxation time changes with energy, and not on its length. The second set of values has scattering in proportion to the density of states, which in doped crystals missed measurements by more, nearly always falling short, and sometimes had the wrong sign.", "Doping only moves the Fermi level in the static crystal's bands, which is crude at 10²¹ per cm³. Phonon drag and polarons are left out, and whether the crystal can be so doped or so heated isn't calculated.", "The remaining notes are on the crystal's structure and ground state.", "The gap in r²SCAN is typically 20 to 30% too narrow, by our tests."], "caution": "Some of these results are doubtful; see the notes after them.", "structure": {"cell": {"a": 6.692, "c": 6.266}, "sites": [["Hf", "2a", 0, 0, 0], ["Zr", "2c", 0, 0.5, 0.25], ["Ge", "2b", 0, 0, 0.5], ["Ge", "2d", 0, 0.5, 0.75], ["O", "8i", 0.1867, 0, 0.6937], ["O", "8i", 0.3117, 0, 0.0579]], "relaxed_in": "r²SCAN", "starting_structure": "a calculated one from the Alexandria database"}, "values": {"net_doping_per_cm3": [1e+18, 1e+19, 1e+20, 1e+21], "seebeck_coefficient_microvolt_per_K": {"300 K": [730, 532, 337, 157], "600 K": [816, 617, 420, 226], "900 K": [859, 660, 462, 266]}, "seebeck_coefficient_with_scattering_by_density_of_states_microvolt_per_K": {"300 K": [641, 444, 253, 106], "600 K": [753, 555, 358, 174], "900 K": [807, 608, 411, 218]}, "seebeck_coefficient_by_axis_microvolt_per_K": {"a": {"300 K": [725, 527, 332, 155], "600 K": [811, 613, 415, 221], "900 K": [852, 654, 455, 259]}, "c": {"300 K": [752, 554, 356, 164], "600 K": [834, 636, 438, 244], "900 K": [883, 685, 487, 290]}}, "conductivity_over_relaxation_time_1e18_per_ohm_m_s": {"300 K": [0.012, 0.12, 1.2, 12], "600 K": [0.011, 0.11, 1.1, 11], "900 K": [0.0095, 0.095, 0.94, 9.2]}, "conductivity_over_relaxation_time_by_axis_1e18_per_ohm_m_s": {"a": {"300 K": [0.015, 0.15, 1.5, 15], "600 K": [0.013, 0.13, 1.3, 13], "900 K": [0.011, 0.11, 1.1, 11]}, "c": {"300 K": [0.0062, 0.062, 0.63, 6.9], "600 K": [0.0065, 0.065, 0.65, 6.5], "900 K": [0.0061, 0.061, 0.61, 6.1]}}, "fermi_level_below_the_valence_band_top_eV": {"300 K": [-0.14, -0.08, -0.02, 0.06], "600 K": [-0.36, -0.24, -0.12, 0.01], "900 K": [-0.59, -0.41, -0.23, -0.05]}, "conductivity_mass_in_electron_masses": {"300 K": [2.3, 2.3, 2.3, 2.3], "600 K": [2.6, 2.6, 2.6, 2.6], "900 K": [3.0, 3.0, 3.0, 3.1]}, "seebeck_mass_in_electron_masses": {"300 K": [6.2, 6.3, 6.3, 6.5], "600 K": [6.1, 6.1, 6.1, 6.0], "900 K": [5.6, 5.6, 5.6, 5.5]}, "highest_power_factor_over_relaxation_time_1e10_W_per_m_K2_s": {"300 K": 30, "600 K": 54, "900 K": 65}, "doping_at_that_power_factor_per_cm3": {"300 K": 1e+21, "600 K": 1e+21, "900 K": 1e+21}, "seebeck_coefficient_at_that_power_factor_microvolt_per_K": {"300 K": 157, "600 K": 226, "900 K": 266}, "gap_of_these_bands_eV": 6.29}, "ground_state": {"method": "r²SCAN", "program": "dft", "energy_above_hull_meV_per_atom": 21, "magnetic_order": "none"}, "notes_on_the_results": {"notes": ["The bands are r²SCAN's, corrected by a fit to HSE06's own levels at 37 k-points. Near the edges the fit misses a point that is left out of it by about 6 meV, on average.", "The bands have a gap of 6.29 eV, against a gap of 5.10 eV in r²SCAN with spin–orbit coupling.", "Within 0.3 eV of their top, the valence bands have maxima at Γ (one valley), at the zone-boundary point k = (0.5, 0, 0.5) (4 valleys, 0.04 eV lower), at Γ (one valley, 0.08 eV lower), at Γ (one valley, 0.13 eV lower) and further off at other points. Here k is in the reciprocal axes of the conventional cell. Valleys with a barrier of under 15 meV between them count as one.", "The highest power factor is sought among the dopings of 10¹⁷ to 10²¹ per cm³ that give the coefficient the carriers' own sign, and leave the Fermi level within 0.5 eV of the gap. At 300, 600 and 900 K it is still rising at one of those limits."]}, "run_times": {"this_property": ["r²SCAN+SOC single point with band energies, 5 runs (12 atoms, 4×4×4 k-mesh): from 13 s (bands at 18 k-points) to 50 s (bands at 95 k-points) on 16 vCPUs (Intel Xeon), summing to 1.9 min.", "r²SCAN+SOC single point with band energies (12 atoms, 4×4×4 k-mesh, bands at 6 k-points): 37 s on 4 vCPUs (Intel Xeon).", "Gaussian-process model of a hybrid's correction to the bands, 3 runs: 2 s each on 4 vCPUs (AMD EPYC), summing to 6 s.", "HSE06+SOC single point with band energies, 2 runs (12 atoms, 3×3×3 k-mesh, light settings): 1.8 min (bands at 13 k-points) and 2.4 min (bands at 18 k-points) on 16 vCPUs (Intel Xeon).", "BoltzTraP2, band interpolation and Boltzmann transport (12 atoms, 24 bands, 146 irreducible k-points): 11 s on 4 vCPUs (AMD EPYC).", "BoltzTraP2, band interpolation and search for valleys (12 atoms, 24 bands, 146 irreducible k-points): 4 s on 4 vCPUs (AMD EPYC).", "Together these used 1.7 vCPU-hours."]}}